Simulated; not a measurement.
{"formula": "NpHO", "space_group": "R-3m", "property": "orbital make-up of the electronic states", "method": {"name": "r²SCAN, with Löwdin's projections of the states", "program": "our DFT code", "known_error": "In our tests on 61 crystals, our DFT code and VASP agreed within 0.05 eV on a centre and 1 point on a share nine times in ten, but another choice of orbitals often changes a share by 10 to 60% of itself, and typically moves a centre by 0.1 eV, or by 0.3 for an early metal's d and 0.7 for a metal's p."}, "notes": ["Our DFT code projects the states on free atoms' orbitals, made orthogonal by Löwdin's method, and our own script averages over energy, so counts and shares are approximate.", "A shell's centre is the mean energy of the middle 80% of its filled states, over all its element's atoms, and its marks are the means around their 10% and 90% points. Its count includes its share of the bonds, so a formally empty shell has one too.", "What a shell has below the lowest energy that is counted, as in the 2s bands of N, O and F, is left out, so its count can be short.", "Energies are from the valence-band top, and states are counted down to −12 eV. A shell may have gaps between its marks, so its centre is a mean and needn't be a level. Weight in a distant band can pull a mark far out, and the centre too.", "In reality the 5f states of Np are much changed by spin–orbit coupling and by correlation, which are left out, so their figures are only a rough guide.", "The shares of the highest filled and the lowest empty state are means over any states that are degenerate with them. Those within 0.3 eV can differ, since a flatter band nearby can outweigh that state.", "The rest of the states lies in shells that aren't named, such as most elements' outer s, or in no orbital, as between the atoms. Most metals' empty p shells aren't projected on, so their neighbours' counts and shares take in part of that weight.", "The d shell of Np is wide enough to take in part of the neighbours' states, so its weight in the filled states can be too high.", "The remaining notes are on the crystal's structure and ground state.", "A partly filled 5f shell has several states in r²SCAN, and a calculation can end in one that is up to 0.1 eV per atom above the lowest, with another gap and another ranking of the magnetic orders.", "The ground state's moments on neptunium are the spins alone, without the orbital moments that spin–orbit coupling brings. The real moments on neptunium, and their order, may be quite different, or they may vanish.", "r²SCAN puts the filled 5f levels of neptunium too high and the empty ones too low, so the real gap may be much wider than r²SCAN's.", "With spin–orbit coupling a gap in r²SCAN is usually too narrow, so it needn't be nearer the real one than the gap without.", "r²SCAN can choose the wrong magnetic order, or give one to a crystal that really has none."], "caution": "The crystal's structure or ground state is in some doubt; see the notes after the results.", "values": {"filled_shells": {"Np 6d": {"electrons_per_atom": 1.5, "centre_eV": -4.81, "lower_mark_eV": -6.2, "upper_mark_eV": -1.5}, "Np 5f": {"electrons_per_atom": 4.1, "centre_eV": -0.48, "lower_mark_eV": -2.6, "upper_mark_eV": -0.2}, "O 2p": {"electrons_per_atom": 4.7, "centre_eV": -5.08, "lower_mark_eV": -6.1, "upper_mark_eV": -3.8}, "H 1s": {"electrons_per_atom": 1.1, "centre_eV": -4.07, "lower_mark_eV": -6.1, "upper_mark_eV": -3.3}}, "shares_within_0.3_eV_of_the_valence_band_top_percent": {"Np 5f": 91, "O 2p": 4, "Np 6d": 3, "H 1s": 1, "the rest": 1}, "shares_within_0.3_eV_of_the_conduction_band_bottom_percent": {"Np 5f": 52, "Np 6d": 38, "O 2p": 6, "the rest": 4}, "shares_of_the_highest_filled_state_percent": {"Np 5f": 91, "O 2p": 5, "Np 6d": 3, "H 1s": 1, "the rest": 1}, "shares_of_the_lowest_empty_state_percent": {"Np 6d": 55, "Np 5f": 34, "O 2p": 8, "the rest": 4}}, "structure": {"cell": {"a": 3.898, "c": 19.152}, "sites": [["Np", "6c", 0, 0, 0.2458], ["O", "6c", 0, 0, 0.1207], ["H", "6c", 0, 0, 0.3697]], "relaxed_in": "r²SCAN", "starting_structure": "a calculated one, made by putting other elements into a structure from the Materials Project or the Crystallography Open Database and relaxing it with the learned potential PET-OMat"}, "ground_state": {"method": "r²SCAN", "program": "our DFT code", "energy_above_hull_meV_per_atom": 0, "magnetic_order": "antiferromagnetic"}, "notes_on_the_results": {"notes": ["The remaining notes are on the crystal's structure and ground state.", "In its magnetic order, a distortion strains the crystal by up to 0.6% and shifts atoms by up to 0.05 Å, which is averaged out in the structure that is given."]}, "run_times": {"this_property": ["Our DFT code, r²SCAN single point with density of states (12 atoms, 200 k-points, 1,134-point k-mesh for the density of states, spin-polarised): 39 s on 16 vCPUs (Intel Xeon)."]}}